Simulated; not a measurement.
{"formula": "LiCeSn2", "space_group": "Cmcm", "property": "magnetic ground state among collinear orders", "method": {"name": "r²SCAN", "program": "dft", "known_error": "On compounds of Ce, Yb and the actinides in our tests, it told rightly whether a magnet has a net moment or is an antiferromagnet in 29 of 41, and gave moments to 30 of 43 that have no magnetic order."}, "notes": ["The moments are spins alone, and a site's is that within a sphere whose radius is about 0.4 of its atom's shortest bond.", "The values with spin–orbit coupling rest on a further run, with no atom moved and the spins started along c. All the others leave it out. A small change in Ce's spin doesn't show that the coupling matters little.", "A real form can lie above another if it is made at high pressure or temperature. DFT can also misrank two forms, as r²SCAN puts rutile above anatase, and hcp Co above bcc.", "r²SCAN leaves the 4f electron of trivalent Ce at the Fermi level, which can make an insulator a metal. A partly filled 4f shell has several states in r²SCAN, and a calculation can end in one that is up to 0.1 eV per atom above the lowest.", "r²SCAN can give a metal moments that are too large, or that the real one lacks, and can choose the wrong order.", "The moment on Ce is the spin alone, without the orbital moment, which opposes the spin and is usually larger."], "caution": "Some of these results are doubtful; see the notes after them.", "values": {"magnetic_order": "antiferromagnetic", "kind_of_order_is_decided_in_this_method": false, "net_moment_μB_per_formula_unit": 0.0, "site_moments_μB": {"Ce": [1.08, -1.08]}, "with_spin_orbit": {"sizes_of_spin_moments_μB": {"Ce": 1.07}}, "without_it_on_the_same_k_points": {"sizes_of_spin_moments_μB": {"Ce": 1.09}}, "list_of_orders": [{"order": "the ground state's order (spins opposed in none of the Ce–Ce pairs at 4.56 Å, none at 4.69 Å and all at 6.33 Å)", "energy_meV_per_magnetic_atom": -1.0}, {"order": "parallel spins", "energy_meV_per_magnetic_atom": 0}, {"order": "spins opposed in none of the Ce–Ce pairs at 4.56 Å, all at 4.69 Å and all at 6.33 Å", "energy_meV_per_magnetic_atom": 0.0}, {"order": "spins opposed in none of the Ce–Ce pairs at 4.56 Å, all at 4.69 Å and none at 6.33 Å", "energy_meV_per_magnetic_atom": 0.6}, {"order": "spins opposed in all of the Ce–Ce pairs at 4.56 Å, half at 4.69 Å and half at 6.33 Å", "energy_meV_per_magnetic_atom": 1.6}]}, "structure": {"cell": {"a": 4.559, "b": 19.09, "c": 4.555}, "sites": [["Li", "4c", 0, 0.176, 0.25], ["Ce", "4c", 0, 0.3927, 0.25], ["Sn", "4c", 0, 0.0433, 0.25], ["Sn", "4c", 0, 0.7502, 0.25]], "relaxed_in": "r²SCAN", "starting_structure": "a calculated one from the Materials Project"}, "ground_state": {"method": "r²SCAN", "program": "dft", "energy_above_hull_meV_per_atom": 6}, "notes_on_the_results": {"notes": ["By their coarse meshes of k-points, the list's energies can be several meV off.", "The crystal lies 6 meV per atom above another structure of this formula, one built by analogy with a form of LiCeGe₂, in space group Pnma.", "The magnetic order is undecided, since the lowest states are too close to rank with confidence. One of them has a net moment of 1.1 μB per formula unit, and the values are for another. Spins are parallel out to 4.69 Å, and opposed in all of the Ce–Ce pairs at 6.33 Å and in none at 6.44 Å. The spins form (010) layers 4.1 to 5.4 Å apart, two up and two down.", "This is the lowest state found from ten collinear starts. The list's distances and energies, per Ce, are from rougher runs with fewer k-points, on the structure relaxed from parallel spins. With the full k-points, and relaxed only where that promised a gain, this state lies 0.4 meV per Ce below parallel spins. Relaxing this order promised next to no gain, so its structure is the one to which the parallel start relaxed. The list leaves out further states, from +1.5 up."]}}